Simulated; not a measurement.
{"formula": "La3NiC4", "space_group": "C2/m", "property": "relaxed structure and formation energy", "method": {"name": "r²SCAN", "program": "dft", "known_error": "On alloys and other crystals with few anions or none in our tests, it missed measured formation enthalpies by 0.05 eV per atom and volumes by 1.5% on average. Its competing phases and elements may have used any of our builds. Put on one zero, their energies agreed within 0.13 meV per atom in nine of ten, but about one magnetic run in fifty ended in another state."}, "notes": ["The hull is built from a list of measured and predicted phases of these elements, in the same method. Most of those were relaxed by a learned potential and then loosely by DFT, which in a few left the potential's cell as it was.", "In our tests the cohesive energies of 22 transition metals missed by 0.4 eV per atom on average, and a compound carries its elements' errors in proportion.", "The states at the Fermi level are averaged over about 0.1 eV.", "A label such as La1 counts that element's sites, in the structure's order.", "Our list of phases has no other structure of this formula, so none was compared."], "structure": {"cell": {"a": 16.41, "b": 3.868, "c": 4.416, "beta": 99.54}, "sites": [["La", "2a", 0, 0, 0], ["La", "4i", 0.1759, 0, 0.7111], ["Ni", "2d", 0, 0.5, 0.5], ["C", "4i", 0.337, 0, 0.7785], ["C", "4i", 0.406, 0, 0.6575]], "relaxed_in": "r²SCAN", "before_relaxation": {"source": "a calculated one from the Open Quantum Materials Database", "space_group": "P-1", "cell": {"a": 3.855, "b": 4.372, "c": 8.46, "alpha": 99.32, "beta": 102.52, "gamma": 90.22}, "sites": [["La", "1a", 0, 0, 0], ["La", "2i", 0.1782, 0.714, 0.3529], ["Ni", "1e", 0.5, 0.5, 0], ["C", "2i", 0.3313, 0.7742, 0.6699], ["C", "2i", 0.4055, 0.6588, 0.8098]]}}, "values": {"formation_energy_eV_per_atom": -0.309, "energy_above_hull_meV_per_atom": 6, "cohesive_energy_eV_per_atom": 6.17, "band_gap_eV": 0.0, "states_at_fermi_level_per_eV_per_atom": 0.54, "unenhanced_sommerfeld_coefficient_mJ_per_K2_per_mol_of_atoms": 1.27, "density_g_per_cm3": 6.29, "volume_Å3_per_atom": 17.28, "magnetic_order": "none", "dimensions_of_bonding": 3, "is_polar": false, "nearest_neighbours_Å": {"C–C": 1.33, "Ni–C": 1.79, "La–C": 2.61}, "neighbours": {"La1": "4 C at 2.76 Å, 4 Ni at 2.94 Å and 6 La (2 at 3.34, 2 at 3.87 and 2 at 3.90 Å) [4 more C at 3.31 Å]", "La2": "7 C at 2.61 to 3.00 Å, 8 La (1 at 3.34 and 7 at 3.76 to 3.90 Å) and 2 Ni at 3.47 Å", "Ni": "2 C at 1.79 Å (180° apart) and 4 La at 2.94 Å", "C1": "1 C at 1.33 Å and 5 La (1 at 2.61, 2 at 2.88 and 2 at 3.00 Å)", "C2": "1 C at 1.33 Å, 1 Ni at 1.79 Å (C–C–Ni 179°) and 4 La (2 at 2.73 and 2 at 2.76 Å)"}, "shortest_distances_of_other_pairs_Å": {"Ni–Ni": 3.87}, "lowest_mixture_of_other_formulas": [{"formula": "La4Ni3C5", "space_group": "C2/m", "share_of_atoms": 0.5, "formation_energy_eV_per_atom": -0.321, "structure_is_from": "Alexandria"}, {"formula": "La4C7", "space_group": "P2_1/c", "share_of_atoms": 0.306, "formation_energy_eV_per_atom": -0.325, "structure_is_by_analogy": true}, {"formula": "LaC", "space_group": "P-1", "share_of_atoms": 0.194, "formation_energy_eV_per_atom": -0.287, "structure_is_from": "Alexandria"}], "energy_above_that_mixture_meV_per_atom": 6}, "notes_on_the_results": {"notes": ["DFT reaches this structure both by itself and after a learned potential has taken the relaxation's first steps. No distortion of lower symmetry was looked for, except any that an order of spins or orbitals brings, so the crystal may be unstable against one.", "The crystal's relaxation began in space group P-1 with 8 atoms in the primitive cell, and ended within 0.03 Å of the higher symmetry of space group C2/m.", "Through its 4 C, La1 shares edges with 4 La, and corners with 4 La (La–C–La 175°). Through its 7 C, La2 shares faces with 2 La, edges with 7 La, and corners with 6 La. That count leaves out Ni.", "The formation energy is relative to double hcp La, ferromagnetic fcc Ni and graphite.", "The relaxed crystal is itself among the listed phases, one from Alexandria.", "No lower state came from starting with parallel or opposed spins."]}, "run_times": {"relaxation_and_ground_state": ["The learned potential PET-OMat, first guess at the structure, which DFT may not use (8 atoms): 7 s on 4 vCPUs (Intel Xeon).", "r²SCAN single point, 5 runs (8 atoms): from 14 s (252 k-points, light settings) to 23 s (72 k-points, spin-polarised) on 4 vCPUs (AMD EPYC), summing to 88 s.", "r²SCAN single point, 8 runs (spin-polarised, light settings): from 11 s (8 atoms, 252 k-points) to 20 s (16 atoms, 128 k-points) on 16 vCPUs (AMD EPYC), summing to 2.0 min.", "r²SCAN relaxation, 3 runs (8 atoms): from 7 s (108 k-points, 5 steps) to 36 s (630 k-points, 7 steps) on 16 vCPUs (AMD EPYC), summing to 66 s.", "r²SCAN single point with band energies (8 atoms, 320 k-points, bands at 818 k-points): 15 s on 16 vCPUs (AMD EPYC).", "Together these used 60 vCPU-minutes."]}}